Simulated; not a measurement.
{"fragment": "H", "formula": "H", "covered_by": "CH3*, 6 in the cell, or 4.1 a nm²", "face": "θ-CuAl₂(001)", "about": "Part of a network of reactions for the thermal atomic layer deposition of CuAl2 on itself. The slab was cut from the crystal at rev-vdW-DF2's lattice (a = 6.044, c = 4.870 Å), and is 7.1 Å thick, with its lowest 55% of atoms held and Al outermost. In rev-vdW-DF2 it had the lowest surface energy of 29 endings of 9 low-index faces that aren't polar, each in its smallest cell, at chemical potentials midway between those of the film's equilibria with its two neighbouring solids. In rev-vdW-DF2's tests of this slab with Cl, CO and an adatom, a finer k-mesh than the energies' moved an energy of adsorption by up to 0.07 eV (5.8%), a wider cell (where the site was the same) by 0.02 eV (1.8%), and more held layers by 0.10 eV (8.0%), where the percentages are of those energies' mean size. The film is taken to be this form of the crystal, though it may grow in another, or be amorphous.", "method": "Plane-wave PAW DFT in our DFT code. rev-vdW-DF2 made the structures and vibrations, from starts that learned potentials proposed, and r²SCAN+rVV10, optB88-vdW and RPBE are single points on those structures. optB88-vdW is close kin to rev-vdW-DF2, so their agreement shows little. RPBE has no dispersion, so it binds large fragments too weakly, to the slab and to each other. A star marks what is adsorbed. Energies are electronic, with no zero-point energy unless they say so. PET-MAD ran with D3 dispersion. The slab is Al64Cu24, with its lowest 48 atoms held, in a cell of 1.46 nm² by 22.5 Å, with a dipole correction. Its k-mesh is 3×3 for structures and 3×3 for energies, which are extrapolated from a Gaussian smearing of 0.2 eV. Each energy had a search for lower electronic states. rev-vdW-DF2's also tested for a magnet, and the other methods have spin only where it found one. In a bond or a structure the slab's atoms are marked (s) and the layer's (l), and z is from the slab's highest atom under the layer alone. Atoms count as bonded within 1.22 times the sum of their covalent radii plus 0.1 Å, and hollows of different stacking aren't told apart. Wavenumbers are with the slab held still, so by the reduced mass the stretch of a bond to one of its atoms is too low, by up to about half where that atom is much the lighter. The layer is held still too, so the stretch of a heavy atom's bond to one of its light atoms can be several times too low. The layer's copies are spectators, and whatever the equation names is added to them. Every structure has that same count, which stay whole on the slab but are arranged anew, and its energy is taken against the layer alone, as its own search arranged it, which needn't be the lowest way. What is added can squeeze the spectators into the rest of a small cell, which can cost more than on a wide face at this coverage. Only a metal atom that is added, bare or in a complex, may bond to spectators, and not if one of its ligands is their like. Any other bond to one counts as another species, and so as another step. Whether such a layer would form, or last at a process's temperature, isn't tested here.", "the_layer_alone_in_rev-vdW-DF2": {"copies_by_their_bonds": {"C to 1 Al": 6}, "it_rebuilds_the_face": "It moves atoms of the slab by up to about 0.8 Å."}, "known_errors": ["Against 9 binding energies of H, O and small molecules on Ru, Rh and Ir, derived from measurements, the mean absolute error was 0.33 eV (29% of the mean size) in rev-vdW-DF2, 0.49 (43%) in r²SCAN+rVV10, 0.33 (29%) in optB88-vdW and 0.29 (25%) in RPBE. In rev-vdW-DF2, all of them were too strong. RPBE's error is mostly that of NH₃ and two alkanes, which it binds too weakly or not at all. In rev-vdW-DF2, 7 differences between them of over 0.2 eV (0.61 on average) were 25% off, and 100% had the right sign. So rev-vdW-DF2 missed our pass mark (0.2 eV and 25%, with differences under 50% off and 85% right in sign). Trends between faces are barely tested. No measured case had a halogen, a precursor or a large ligand, or was on Mo or a compound.", "That check is of clean faces. Among spectators only two values were checked, water's binding among O on Ru and CO's barrier to burning among O on Rh (with 0.44 of a layer, against the measured 0.5), and the mean absolute error was 0.18 eV (20% of the mean size) in rev-vdW-DF2, 0.33 (37%) in r²SCAN+rVV10, 0.18 (21%) in optB88-vdW and 0.27 (30%) in RPBE. These are too few for a pass.", "A lower arrangement may exist. A fragment that is no step's reactant has seldom had such a start.", "Of 161 random states and tops on covered faces, a search twice as long from another seed found one lower by over 0.1 eV for 29 (18%), by 1.12 eV at most, and only a higher one for 25. It found one for 1 of the 2 that had none.", "In 14 random cases with no spin in the narrower cells, VASP's r²SCAN+rVV10 gave the saddles' heights over their two ends within 0.008 eV of this program's on average (1.0% of their mean size), and 0.04 eV at worst."], "search": "The learned potential PET-MAD relaxed 56 starts, and then 32 changes to the lowest. Another learned potential relaxed the lowest again. DFT relaxed 5 of the proposed structures.", "reaction": "0.5 H2(g) → H*", "its_energy_eV": {"covered": {"rev-vdW-DF2": -0.18, "r²SCAN+rVV10": -0.32, "optB88-vdW": -0.21, "RPBE": -0.04, "range": "0.28 eV, 149% of their mean size (0.14 eV without RPBE)", "signs": "agree"}, "clean": {"rev-vdW-DF2": -0.09, "r²SCAN+rVV10": -0.07, "optB88-vdW": -0.14, "RPBE": -0.03}}, "rise_from_the_clean_face_eV": {"rev-vdW-DF2": -0.09, "r²SCAN+rVV10": -0.25, "optB88-vdW": -0.07, "RPBE": 0.0, "range": "0.25 eV, 244% of their mean size (0.18 eV without RPBE)", "signs": "too near zero to tell"}, "in_rev-vdW-DF2": {"bonded": "H to 2 Al", "bonded_on_the_clean_face": "H to 1 Al", "bonds_to_the_slab_Å": {"H1–Al(s)": [1.65, 1.87]}, "bader_charge_e": -0.82, "work_function_eV": {"the_layer_alone": 4.43, "with_it": 4.42}, "wavenumbers_cm-1": "482 698 1672", "to_the_nearest_spectators_Å": ["H1–C(l) 2.54", "H1–H(l) 3.72", "H1–H(l) 4.05"], "structure_Å": "H1 0.00 0.00 0.45; Al(s) -0.85 -0.83 -0.70; Al(s) 1.34 1.24 0.02; C(l) 1.56 1.26 2.00; H(l) -2.88 -1.74 2.05; H(l) -1.28 -3.34 2.34"}, "notes_on_the_results": {"doubts": ["H*, with the layer, moves an atom of the slab by about 0.87 Å, so it doesn't simply lie on the face as that was cut."]}, "run_times": ["a search for a fragment's layers with the learned potential PET-MAD (168 atoms): 4,429 s on 16 vCPUs (AMD EPYC).", "anneals by molecular dynamics, and relaxations with a learned potential, and not DFT (112 atoms): 101 s on one shared H100.", "relaxations with a learned potential, and not DFT, 2 runs (112 to 113 atoms): 1 s each on one shared H100.", "rev-vdW-DF2 relaxation of a slab in our DFT code, 10 runs (112 to 113 atoms): 94 to 500 s each on 16 vCPUs (AMD EPYC, Intel Xeon).", "rev-vdW-DF2 single point on a slab in our DFT code, with a search for lower electronic states, 3 runs (112 to 113 atoms): 40 to 331 s each on 16 vCPUs (AMD EPYC).", "a search for a fragment's poses with the learned potential PET-MAD (89 atoms): 40 s on 16 vCPUs (AMD EPYC).", "a search for a fragment's poses among spectators with the learned potential PET-MAD (113 atoms): 482 s on 16 vCPUs (Intel Xeon).", "r²SCAN+rVV10 single point on a slab in our DFT code, with a search for lower electronic states, 2 runs (112 to 113 atoms): 110 to 532 s each on 16 vCPUs (AMD EPYC, Intel Xeon).", "optB88-vdW single point on a slab in our DFT code, with a search for lower electronic states, 2 runs (112 to 113 atoms): 34 to 40 s each on 16 vCPUs (AMD EPYC).", "RPBE single point on a slab in our DFT code, with a search for lower electronic states, 2 runs (112 to 113 atoms): 30 to 38 s each on 16 vCPUs (AMD EPYC, Intel Xeon).", "rev-vdW-DF2 force constants of an adsorbate by finite differences in our DFT code (113 atoms): 175 s on 16 vCPUs (Intel Xeon)."]}